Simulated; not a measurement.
{"series": "Responses to fields and strains: Fluorite oxides with 4 La on cation sites and 2 anion vacancies, in a cell of 32 formula units, as a (001) film at +2% strain", "what_changes": "the host", "about": "These values are gathered from the members' own records, and the series may have further members that aren't given here. A pair of members is compared in the methods that have both. The methods disagree on it if two put it in opposite orders, each by more than any stated margin, and it's otherwise too close to tell if one is within that margin. Signs are counted likewise. A percentage is null where the mean size is within the margin. Agreement between methods doesn't show that they're right.", "quantities": [{"quantity": "the polar phase's static permittivity normal to the film", "methods_and_checks": ["DFT, for one domain at 0 K, from structures that the learned potential PET-MAD proposed. Each functional has its own relaxations. Against measurements, the static permittivity of stress-free cells in r²SCAN+rVV10 had errors of −31 to +145% (8 values) in HfO2 and its alloys and −11 to +27% (6 values) in ZrO2 and its alloys."], "members": [{"member": "Hf0.5Zr0.5O2", "note": "In every method the polar cell lies 31 to 35% of the way from the pure phase to the tetragonal phase, so its piezoelectric constants can be far from an undistorted one's.", "r²SCAN+rVV10": 31.9, "r²SCAN": 34.5, "PBEsol": 35.4, "LDA": 32.3}, {"member": "HfO2", "note": "In every method the polar cell lies 29 to 32% of the way from the pure phase to the tetragonal phase, so its piezoelectric constants can be far from an undistorted one's.", "r²SCAN+rVV10": 27.9, "r²SCAN": 30.8, "PBEsol": 30.5, "LDA": 27.6}, {"member": "ZrO2", "note": "In every method the polar cell lies 42 to 44% of the way from the pure phase to the tetragonal phase, so its piezoelectric constants can be far from an undistorted one's.", "r²SCAN+rVV10": 44.3, "r²SCAN": 46.3, "PBEsol": 50.6, "LDA": 42.8}], "agreement": {"margin": 0.4, "all methods": {"on_each_member's_sign": {"agree": 3, "disagree": 0}, "on_each_pair's_order": {"agree": 3, "disagree": 0}}, "r²SCAN against r²SCAN+rVV10": {"on_each_member's_sign": {"agree": 3, "disagree": 0}, "on_each_pair's_order": {"agree": 3, "disagree": 0}, "mean_difference": 2.5, "mean_absolute_difference_as_percent_of_the_mean_size": 7.2, "mean_absolute_difference_in_changes_between_members_as_percent_of_their_mean_size": 5.5}, "PBEsol against r²SCAN+rVV10": {"on_each_member's_sign": {"agree": 3, "disagree": 0}, "on_each_pair's_order": {"agree": 3, "disagree": 0}, "mean_difference": 4.13, "mean_absolute_difference_as_percent_of_the_mean_size": 11.9, "mean_absolute_difference_in_changes_between_members_as_percent_of_their_mean_size": 22.6}, "LDA against r²SCAN+rVV10": {"on_each_member's_sign": {"agree": 3, "disagree": 0}, "on_each_pair's_order": {"agree": 3, "disagree": 0}, "mean_difference": -0.467, "mean_absolute_difference_as_percent_of_the_mean_size": 2.1, "mean_absolute_difference_in_changes_between_members_as_percent_of_their_mean_size": 11.6}}}, {"quantity": "the polar phase's e33, in C/m²", "methods_and_checks": ["DFT, for one domain at 0 K, from structures that the learned potential PET-MAD proposed. Each functional has its own relaxations. Signs are for an axis along the polarisation, as counted from the fluorite structure. This quantity wasn't checked against measurements in HfO2 or ZrO2."], "members": [{"member": "Hf0.5Zr0.5O2", "note": "In every method the polar cell lies 31 to 35% of the way from the pure phase to the tetragonal phase, so its piezoelectric constants can be far from an undistorted one's.", "r²SCAN": -1.32, "PBEsol": -1.25, "LDA": -1.23}, {"member": "HfO2", "note": "In every method the polar cell lies 29 to 32% of the way from the pure phase to the tetragonal phase, so its piezoelectric constants can be far from an undistorted one's.", "r²SCAN": -1.35, "PBEsol": -1.17, "LDA": -1.19}, {"member": "ZrO2", "note": "In every method the polar cell lies 42 to 44% of the way from the pure phase to the tetragonal phase, so its piezoelectric constants can be far from an undistorted one's.", "r²SCAN": -0.54, "PBEsol": -0.68, "LDA": -0.56}]}, {"quantity": "the polar phase's d33 with its plane clamped, in pm/V", "methods_and_checks": ["DFT, for one domain at 0 K, from structures that the learned potential PET-MAD proposed. Each functional has its own relaxations. Signs are for an axis along the polarisation, as counted from the fluorite structure. This quantity wasn't checked against measurements in HfO2 or ZrO2."], "members": [{"member": "Hf0.5Zr0.5O2", "note": "In every method the polar cell lies 31 to 35% of the way from the pure phase to the tetragonal phase, so its piezoelectric constants can be far from an undistorted one's.", "r²SCAN": -4.93, "PBEsol": -4.93, "LDA": -3.94}, {"member": "HfO2", "note": "In every method the polar cell lies 29 to 32% of the way from the pure phase to the tetragonal phase, so its piezoelectric constants can be far from an undistorted one's.", "r²SCAN": -5.09, "PBEsol": -4.29, "LDA": -3.92}, {"member": "ZrO2", "note": "In every method the polar cell lies 42 to 44% of the way from the pure phase to the tetragonal phase, so its piezoelectric constants can be far from an undistorted one's. The polar phase's softest strain has a modulus of 38 GPa in r²SCAN+rVV10, 25 GPa in r²SCAN, 30 GPa in PBEsol and 45 GPa in LDA, so the constants d that involve it are uncertain.", "r²SCAN": -2.51, "PBEsol": -3.0, "LDA": -1.93}]}, {"quantity": "the tetragonal phase's static permittivity normal to the film, with its fourfold axis in the film's plane", "methods_and_checks": ["DFT, for one domain at 0 K, from structures that the learned potential PET-MAD proposed. Each functional has its own relaxations. Against measurements, the static permittivity of stress-free cells in r²SCAN+rVV10 had errors of −31 to +145% (8 values) in HfO2 and its alloys and −11 to +27% (6 values) in ZrO2 and its alloys."], "members": [{"member": "Hf0.5Zr0.5O2", "note": "In every method the tetragonal cell has distorted with the cell's own period, and only 14 to 33% of the Hf and Zr that could have eight bonds keep them. That can halve its permittivity.", "r²SCAN+rVV10": 36.7, "r²SCAN": 42.5, "PBEsol": 43.3, "LDA": 33.6}, {"member": "HfO2", "note": "In every method the tetragonal cell has distorted with the cell's own period, and only 10 to 24% of the Hf and Zr that could have eight bonds keep them. That can halve its permittivity.", "r²SCAN+rVV10": 36.3, "r²SCAN": 36.1, "PBEsol": 40.7, "LDA": 30.3}, {"member": "ZrO2", "note": "In every method the tetragonal cell has distorted with the cell's own period, and only 29% of the Hf and Zr that could have eight bonds keep them. That can halve its permittivity.", "r²SCAN+rVV10": 36.0, "r²SCAN": 37.9, "PBEsol": 38.3, "LDA": 35.3}], "agreement": {"margin": 0.4, "all methods": {"on_each_member's_sign": {"agree": 3, "disagree": 0}, "on_each_pair's_order": {"agree": 0, "disagree": 2, "too_close_to_tell": 1}}, "r²SCAN against r²SCAN+rVV10": {"on_each_member's_sign": {"agree": 3, "disagree": 0}, "on_each_pair's_order": {"agree": 1, "disagree": 0, "too_close_to_tell": 2}, "mean_difference": 2.5, "mean_absolute_difference_as_percent_of_the_mean_size": 7.2, "mean_absolute_difference_in_changes_between_members_as_percent_of_their_mean_size": 857.1}, "PBEsol against r²SCAN+rVV10": {"on_each_member's_sign": {"agree": 3, "disagree": 0}, "on_each_pair's_order": {"agree": 1, "disagree": 0, "too_close_to_tell": 2}, "mean_difference": 4.43, "mean_absolute_difference_as_percent_of_the_mean_size": 12.2, "mean_absolute_difference_in_changes_between_members_as_percent_of_their_mean_size": 614.3}, "LDA against r²SCAN+rVV10": {"on_each_member's_sign": {"agree": 3, "disagree": 0}, "on_each_pair's_order": {"agree": 0, "disagree": 1, "too_close_to_tell": 2}, "mean_difference": -3.27, "mean_absolute_difference_as_percent_of_the_mean_size": 9.0, "mean_absolute_difference_in_changes_between_members_as_percent_of_their_mean_size": 757.1}}}, {"quantity": "the monoclinic phase's static permittivity normal to the film, with its long axis (when stress-free) in the film's plane and its twofold axis in the film's plane", "methods_and_checks": ["DFT, for one domain at 0 K, from structures that the learned potential PET-MAD proposed. Each functional has its own relaxations. Against measurements, the static permittivity of stress-free cells in r²SCAN+rVV10 had errors of −31 to +145% (8 values) in HfO2 and its alloys and −11 to +27% (6 values) in ZrO2 and its alloys."], "members": [{"member": "Hf0.5Zr0.5O2", "r²SCAN+rVV10": 22.1, "r²SCAN": 22.7, "PBEsol": 23.0, "LDA": 21.6}, {"member": "HfO2", "r²SCAN+rVV10": 20.7, "r²SCAN": 21.3, "PBEsol": 21.7, "LDA": 20.5}, {"member": "ZrO2", "r²SCAN+rVV10": 23.3, "r²SCAN": 24.0, "PBEsol": 24.2, "LDA": 22.6}], "agreement": {"margin": 0.2, "all methods": {"on_each_member's_sign": {"agree": 3, "disagree": 0}, "on_each_pair's_order": {"agree": 3, "disagree": 0}}, "r²SCAN against r²SCAN+rVV10": {"on_each_member's_sign": {"agree": 3, "disagree": 0}, "on_each_pair's_order": {"agree": 3, "disagree": 0}, "mean_difference": 0.633, "mean_absolute_difference_as_percent_of_the_mean_size": 2.9, "mean_absolute_difference_in_changes_between_members_as_percent_of_their_mean_size": 3.8}, "PBEsol against r²SCAN+rVV10": {"on_each_member's_sign": {"agree": 3, "disagree": 0}, "on_each_pair's_order": {"agree": 3, "disagree": 0}, "mean_difference": 0.933, "mean_absolute_difference_as_percent_of_the_mean_size": 4.2, "mean_absolute_difference_in_changes_between_members_as_percent_of_their_mean_size": 3.8}, "LDA against r²SCAN+rVV10": {"on_each_member's_sign": {"agree": 3, "disagree": 0}, "on_each_pair's_order": {"agree": 3, "disagree": 0}, "mean_difference": -0.467, "mean_absolute_difference_as_percent_of_the_mean_size": 2.1, "mean_absolute_difference_in_changes_between_members_as_percent_of_their_mean_size": 19.2}}}]}